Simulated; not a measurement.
{"formula": "IrPt3Ge4", "space_group": "Pm", "property": "Mössbauer parameters", "of": {"nucleus": "193Ir"}, "method": {"name": "r²SCAN", "program": "dft", "known_error": "These runs use's own PAW data, which differ from the ground state's."}, "notes": ["Spin–orbit coupling is left out, which can move the gradients at and beside Ir and Pt. In our tests it moved some heavy elements' by next to nothing, and Bi's in Bi₂Se₃ by over half.", "Where the asymmetry is near 1, the signs and Vzz's axis say little."], "values": {"sites": {"Ir": {"isomer_shift_mm_per_s": -0.85, "quadrupole_splitting_mm_per_s": -1.05, "Vzz_1e21_V_per_m2": -6.09, "asymmetry": 0.86, "Vzz_axis": "at 61° to its shortest bond (to Ge)"}}}, "structure": {"cell": {"a": 5.643, "b": 3.709, "c": 6.16, "beta": 90.23}, "sites": [["Ir", "1a", 0, 0, 0], ["Pt", "1a", 0.4981, 0, 0.109], ["Pt", "1b", 0.4919, 0.5, 0.4981], ["Pt", "1b", 0.9935, 0.5, 0.6119], ["Ge", "1a", 0.308, 0, 0.7198], ["Ge", "1a", 0.8166, 0, 0.3867], ["Ge", "1b", 0.1767, 0.5, 0.2136], ["Ge", "1b", 0.6929, 0.5, 0.8973]], "relaxed_in": "r²SCAN", "starting_structure": "a calculated one from the Open Quantum Materials Database"}, "ground_state": {"method": "r²SCAN", "program": "dft", "energy_above_hull_meV_per_atom": 2, "magnetic_order": "none"}, "notes_on_the_results": {"notes": ["The parameters are for atoms at rest. Velocities are for the γ ray of 73 keV. The splitting has the sign of eQVzz, for the ground level's tabulated quadrupole moment Q of +751 mb (Stone, IAEA, INDC(NDS)-0833, 2021).", "By Löwdin's projections in the DFT code, Ir's d orbitals hold 8.12 electrons, and dxy + dx²−y² − (dxz + dyz)/2 − dz² is −0.01, with z along the axis of Vzz. These counts move charge from anions to cations, so they compare only between sites with like neighbours, and to about 0.03 electron. A positive imbalance makes Vzz more positive, but uneven p orbitals, which aren't counted, often outweigh it.", "The isomer shift is against Ir metal, from the density at the nucleus by a straight line that is fitted to the measured shifts of 7 sites. So few sites make the known error itself unsure, and five of them are complex ions, which we calculated in salts of our own choice."]}, "run_times": {"this_property": ["r²SCAN single point with electric field gradients (8 atoms, 3,024 k-points): 49 s on 16 vCPUs (Intel Xeon).", "r²SCAN single point with electric field gradients on a coarser k-mesh as a check (8 atoms, 1,456 k-points): 4.2 min on 4 vCPUs (Intel Xeon).", "r²SCAN single point (8 atoms, 700 k-points): 25 s on 16 vCPUs (AMD EPYC).", "Together these used 36 vCPU-minutes."]}}